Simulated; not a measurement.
{"formula": "LaAu2Ge2", "space_group": "I4/mmm", "property": "sound speeds, the Debye temperature, and rough estimates of the thermal conductivity", "method": {"name": "Christoffel's equation for sound, starting from the crystal as relaxed in PBEsol", "program": "dft", "run_in": "PBEsol", "by_quantity": ["Debye temperature, longitudinal speed of sound, transverse speed of sound: PBEsol, from the elastic constants"], "in_general": "The elastic constants, from strained cells in the ground state's own method, give the speeds and the Debye temperature. Cahill's model gives the conductivity of a glass, and Slack's formula a rough one for the crystal, with no scattering calculated and the anharmonicity guessed from Poisson's ratio. In our test on 51 measured crystals, with r²SCAN's elastic constants, Slack's was typically off by a factor of 2.6, either way. The ground state's own program gives the stresses. Our own scripts fit the elastic constants to them, and apply the published formulas."}, "caution": "Some of these results are doubtful; see the notes after them.", "values": {"longitudinal_sound_speed_of_a_polycrystal_in_km/s": 3.76, "shear_sound_speed_of_a_polycrystal_in_km/s": 1.88, "Debye_mean_of_the_sound_speeds_in_km/s": 2.1, "highest_sound_speed_in_any_direction_in_km/s": 3.96, "lowest_sound_speed_in_any_direction_in_km/s": 1.55, "acoustic_impedance_of_a_polycrystal_in_MRayl": 41.5, "Debye_temperature_from_the_elastic_constants_in_K": 229, "least_lattice_thermal_conductivity_at_300_K_by_Cahill's_model_in_W/(m_K)": 0.54, "lattice_thermal_conductivity_at_300_K_by_Slack's_formula_in_W/(m_K)": null}, "structure": {"cell": {"a": 4.419, "c": 10.44}, "sites": [["La", "2a", 0, 0, 0], ["Au", "4d", 0, 0.5, 0.25], ["Ge", "4e", 0, 0, 0.3823]], "relaxed_in": "PBEsol", "starting_structure": "a calculated one from the Alexandria database"}, "notes_on_the_results": {"notes": ["Sound, from the elastic constants by the DFT code's PBEsol: in a polycrystal 3.76 km/s lengthwise and 1.88 in shear, from a bulk modulus of 104 GPa, a shear modulus of 39.2 GPa and a density of 11.05 g/cm³. Its acoustic impedance is 41.5 MRayl.", "The three waves' speeds in km/s are 3.80, 2.10 and 1.55 along a; 3.78, 2.10 and 2.10 along c. Over all directions they range from 1.55 to 3.96.", "Debye temperature: 229 K, from a mean speed of 2.10 km/s, which is over the single crystal's directions and weights the slowest waves most.", "Cahill's model gives 0.54 W/(m K) at 300 K for the conductivity that its lattice would have as a glass, which is roughly the least that it could have.", "In PBEsol it is a metal, whose electrons carry and scatter heat, so Slack's estimate is left out.", "A strain moves atoms by up to 0.06 Å, so a constant may depend on the strain's size."]}, "run_times": {"this_calculation": ["PBEsol relaxation in a fixed cell for the elastic constants, 5 runs (5 atoms, 15×15×15 k-mesh): from 10 s (3 steps) to 82 s (7 steps) on 16 vCPUs (AMD EPYC), summing to 3.5 min.", "PBEsol single point for the elastic constants (5 atoms, 15×15×15 k-mesh): 17 s on 4 vCPUs (AMD EPYC).", "Together these used 57 vCPU-minutes."]}}